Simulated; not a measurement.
{"formula": "TaNbMn2", "space_group": "Fm-3m", "property": "optical response and colour of a metal", "method": {"name": "r²SCAN", "program": "dft", "known_error": "In our tests on 21 metals, its reflectance near 633 nm missed the measured one by 4 percentage points in the median, but by 19 to 28 in copper, TiN and AuAl₂, and in an earlier test by 38 in VN."}, "notes": ["The spectrum is that of independent particles, without local fields or spin–orbit coupling. The free electrons' damping isn't calculated, but taken as 0.1 eV. The transitions between bands are smeared by 0.1 eV, and their lifetimes, which would smooth peaks and dips, are left out.", "A reflectance is a flat surface's at normal incidence, and the colour is that of its mirror reflection in daylight. They and ε are means over polarisations. The film is free-standing and has that mean ε, and the sunlight is AM1.5G. The sphere is far smaller than the wavelength, and a value for a range is a mean over photon energy.", "The lowest plasmon is taken as the first energy at which ε₁ rises through zero with an ε₂ under 2, or under 5 if that zero is sharp. The strongest peak of energy loss can lie far higher. Over 8 eV ε₁ often grazes zero, so the plasmon can be many eV wide, and another zero could have counted. Its energy hasn't been tested against measurement."], "values": {"unscreened_plasma_energy_of_free_electrons_eV": 4.87, "lowest_plasmon_eV": 11.03, "interband_onset_eV": null, "reflectance_percent": {"450 nm": 63, "550 nm": 63, "633 nm": 60, "650 nm": 60}, "permittivity_at_633_nm": {"ε1": 22, "ε2": 40}, "interband_ε2": {"0.5 eV": 1.6, "0.75 eV": 1.8, "1 eV": 10, "1.25 eV": 22, "1.5 eV": 32, "2 eV": 40, "3 eV": 28, "5 eV": 18}, "colour_CIELAB": {"L*": 83, "a*": -1, "b*": 0, "C*": 1}, "sunlight_absorbed_by_an_opaque_piece_percent": 42, "daylight_through_a_10_nm_film_percent": 9, "absorption_of_a_small_sphere_in_water_um2_per_um3": {"400 to 700 nm": 6.8, "700 to 1350 nm": 2.0}, "mean_interband_ε2_from_800_to_2500_nm": 13}, "structure": {"cell": {"a": 6.096}, "sites": [["Ta", "4a", 0, 0, 0], ["Nb", "4b", 0.5, 0.5, 0.5], ["Mn", "8c", 0.25, 0.25, 0.25]], "relaxed_in": "r²SCAN", "starting_structure": "a calculated one from the Alexandria database"}, "ground_state": {"method": "r²SCAN", "program": "dft", "energy_above_hull_meV_per_atom": 33, "magnetic_order": "none"}, "notes_on_the_results": {"notes": ["The mean ε₁ first rises through zero at 0.76 eV, but with an ε₂ of 7.2 that is too damped to count as a plasmon. The lowest zero that is sharp, or has little loss, is the plasmon at 11.03 eV.", "Up to 8 eV, the mean ε₂ of the transitions between bands has a local peak of 45 at 2.2 eV. It is already over 1 at 0.3 eV, the lowest energy that is looked at, so no onset is given. A clear window, in which it stays under 1 just above the plasmon, is looked for only where the plasmon lies under 5 eV.", "Between 0.5 and 5 eV, a small sphere of it in water absorbs with its most prominent peak at 0.74 eV, where its cross-section for each volume is 10 μm² per μm³ and ε is −2.3 + 7.5i. By 5 eV that cross-section has risen further, to 30. The sphere's plasmon needs ε₁ near −3.5 and a small ε₂."]}, "run_times": {"this_property": ["r²SCAN single point with independent-particle optics (4 atoms, 1,024 k-points, 68 bands, k·p interpolation between the k-points): 30 s on 4 vCPUs (AMD EPYC)."]}}